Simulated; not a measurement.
{"formula": "MgTeO4", "space_group": "P2/c", "property": "electric field gradients and quadrupole couplings", "method": {"name": "r²SCAN", "program": "dft", "known_error": "In our tests on 74 crystals, 83 quadrupole couplings of various elements lay typically 10% from the measured ones, and within 25% four times in five, though small ones can be far off."}, "notes": ["The gradients are for atoms at rest. Vzz is the tensor's principal value of largest size. A coupling is the size of eQVzz/h, for the isotope's tabulated quadrupole moment Q (Stone, IAEA, INDC(NDS)-0833, 2021). A site's number counts its element's sites in the structure's order.", "Spin–orbit coupling is left out, which can move the gradients at and beside Te. In our tests it moved some heavy elements' by next to nothing, and Bi's in Bi₂Se₃ by over half.", "The remaining notes are on the crystal's structure and ground state.", "The gap in r²SCAN is typically 20 to 30% too narrow, by our tests."], "caution": "Some of these results are doubtful; see the notes after them.", "structure": {"cell": {"a": 4.689, "b": 5.599, "c": 5.038, "beta": 93.11}, "sites": [["Mg", "2e", 0, 0.1526, 0.25], ["Te", "2f", 0.5, 0.6662, 0.25], ["O", "4g", 0.24, 0.1229, 0.5949], ["O", "4g", 0.2818, 0.395, 0.0665]], "relaxed_in": "r²SCAN", "starting_structure": "a calculated one from the Materials Project"}, "values": {"sites": {"Mg": {"Vzz_1e21_V_per_m2": -1.28, "asymmetry": 0.36, "Vzz_axis": "towards a neighbouring O", "isotope": "25Mg", "quadrupole_coupling_size_MHz": 6.17, "highest_NQR_line_MHz": 1.81}, "Te": {"Vzz_1e21_V_per_m2": -10.6, "asymmetry": 0.85}, "O1": {"Vzz_1e21_V_per_m2": 14.7, "asymmetry": 0.21, "isotope": "17O", "quadrupole_coupling_size_MHz": 9.09, "highest_NQR_line_MHz": 2.7}, "O2": {"Vzz_1e21_V_per_m2": -12.2, "asymmetry": 0.82, "isotope": "17O", "quadrupole_coupling_size_MHz": 7.53, "highest_NQR_line_MHz": 2.05}}}, "ground_state": {"method": "r²SCAN", "program": "dft", "energy_above_hull_meV_per_atom": 0, "magnetic_order": "none"}, "notes_on_the_results": {"notes": ["Where the asymmetry is near 1, Vzz's sign and axis say little."]}, "run_times": {"this_property": ["r²SCAN single point with electric field gradients (12 atoms, 300 k-points): 10 s on 4 vCPUs (AMD EPYC)."]}}